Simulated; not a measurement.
{"formula": "Cs2LiNd(BO3)2", "space_group": "Pbcm", "property": "Bader charges", "method": {"name": "r²SCAN, with Bader's analysis of the density", "program": "our DFT code", "known_error": "In our tests on ten compounds of lanthanides with 4f in the core, our DFT code's charge on the lanthanide was 0.03 to 0.08 e higher than VASP's, and no other element's differed by more."}, "notes": ["A Bader charge is not an oxidation state: in a salt it's usually smaller, and in an alloy it also counts how the atoms share the space.", "Our own script averages the atoms' charges, and gives any maximum of the density on a bond between two like atoms of a non-metal or metalloid to those atoms.", "The remaining notes are on the crystal's structure and ground state.", "Nd is calculated as trivalent, with its 4f electrons held in the core, so their moment and levels are left out. Its PAW file is pslibrary's, regenerated with an added f projector that was set by agreement with VASP.", "The gap in r²SCAN is usually too narrow, but the 4f levels that are left out, above all Pr's and Tb's, can really lie inside a wide gap, and make the real one narrower still."], "structure": {"cell": {"a": 7.223, "b": 9.976, "c": 10.338}, "sites": [["Cs", "8e", 0.2243, 0.0771, 0.0531], ["Li", "4d", 0.0519, 0.3381, 0.25], ["Nd", "4d", 0.3585, 0.7254, 0.25], ["B", "4c", 0.8084, 0.25, 0], ["B", "4d", 0.343, 0.4316, 0.25], ["O", "4c", 0.6158, 0.25, 0], ["O", "4d", 0.1892, 0.5134, 0.25], ["O", "4d", 0.3201, 0.294, 0.25], ["O", "4d", 0.4834, 0.9883, 0.25], ["O", "8e", 0.1018, 0.7118, 0.6112]], "relaxed_in": "r²SCAN", "starting_structure": "a measured one from the Crystallography Open Database"}, "values": {"mean_charges_e": {"Cs": 0.86, "Li": 0.9, "Nd": 2.24, "B": 2.38, "O": -1.6}, "mean_basin_volumes_Å3": {"Cs": 31.7, "Li": 3.0, "Nd": 17.0, "B": 1.6, "O": 16.6}}, "ground_state": {"method": "r²SCAN", "program": "our DFT code", "energy_above_hull_meV_per_atom": 0, "magnetic_order_without_4f_moments": "none"}, "run_times": {"this_property": ["Our DFT code, r²SCAN single point with Bader charges (48 atoms, 54 k-points): 52 s on 16 vCPUs (AMD EPYC)."]}}